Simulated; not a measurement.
{"formula": "WNi14Cu", "space_group": "P4/mmm", "property": "magnetic ground state among collinear orders", "method": {"name": "r²SCAN", "program": "dft", "known_error": "On metals of V to Ni other than oxides and halides in our tests, it told rightly whether a magnet has a net moment or is an antiferromagnet in 82 of 96, made strong magnets' net moments 14% too large on average, and gave moments to 13 of 22 that have no magnetic order. Its competing phases and elements may have used any of our builds. Put on one zero, their energies agreed within 0.13 meV per atom in nine of ten, but about one magnetic run in fifty ended in another state."}, "notes": ["The moments are spins alone, and a site's is that within a sphere whose radius is about 0.4 of its atom's shortest bond.", "A label such as Ni1 counts that element's sites, in the structure's order.", "The values with spin–orbit coupling rest on a further run, with no atom moved and the spins started along c. All the others leave it out.", "Moments that are too large can reverse the polarisation's sign, as they do in iron.", "In our tests r²SCAN made most magnetic metals' net moments too large, a few by over half. A weak moment can be several times too large, and even a large one may not be real."], "caution": "Some of these results are doubtful; see the notes after them.", "structure": {"cell": {"a": 4.983, "c": 6.998}, "sites": [["W", "1a", 0, 0, 0], ["Ni", "1b", 0, 0, 0.5], ["Ni", "1d", 0.5, 0.5, 0.5], ["Ni", "2e", 0, 0.5, 0.5], ["Ni", "2f", 0, 0.5, 0], ["Ni", "8r", 0.2507, 0.2507, 0.2541], ["Cu", "1c", 0.5, 0.5, 0]], "relaxed_in": "r²SCAN", "starting_structure": "a calculated one from the Alexandria database"}, "values": {"magnetic_order": "ferromagnetic", "kind_of_order_is_decided_in_this_method": false, "net_moment_μB_per_formula_unit": 7.19, "magnetisation_T": 0.48, "site_moments_μB": {"W": -0.07, "Ni1": 1.01, "Ni2": 0.76, "Ni3": 0.75, "Ni4": 0.22, "Ni5": 0.53, "Cu": 0.03}, "spin_polarisation_at_fermi_level_percent": -69, "with_spin_orbit": {"sizes_of_spin_moments_μB": {"Ni": {"from": 0.23, "to": 1.0}}, "net_spin_moment_μB_per_formula_unit": 7.1}, "without_it_on_the_same_k_points": {"sizes_of_spin_moments_μB": {"Ni": {"from": 0.23, "to": 1.0}}, "net_spin_moment_μB_per_formula_unit": 7.15}, "list_of_orders": [{"order": "parallel spins", "energy_meV_per_magnetic_atom": 0}, {"order": "spins opposed in none of the Ni2–Ni5 pairs at 2.46 Å, none of the Ni1–Ni5 pairs at 2.47 Å, none of the Ni1–Ni3 pairs at 2.49 Å and all of the Ni5–Ni5 pairs at 3.56 Å", "energy_meV_per_magnetic_atom": 2.3}, {"order": "parallel spins (0.2 to 0.9 μB on only 5/6 of the Ni)", "energy_meV_per_magnetic_atom": 45}]}, "ground_state": {"method": "r²SCAN", "program": "dft", "energy_above_hull_meV_per_atom": 47}, "notes_on_the_results": {"notes": ["By their coarse meshes of k-points, the list's energies can be several meV off.", "The polarisation is averaged over about 0.1 eV, and is negative since it favours the minority spin.", "The magnetic order is undecided, since the lowest states are too close to rank with confidence. One of them has opposed spins and no net moment, and the values are for another.", "This is the lowest state found from 58 collinear starts. The list's distances and energies, per magnetic atom, are from rougher runs with fewer k-points, on the structure relaxed from parallel spins. With the two compared states relaxed and with the full k-points, the best other state lies 2.4 meV per magnetic atom higher. The list leaves out further states, from +47 up. The atoms that count as magnetic here are 6/7 of the Ni."]}}